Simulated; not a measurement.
{"formula": "TiBO3", "space_group": "C2/c", "property": "relaxed structure and formation energy", "method": {"name": "r²SCAN+U (U = 1.4 eV on Ti)", "program": "dft", "known_error": "On oxides and halides with a U in our tests, it missed measured formation enthalpies by 0.03 eV per atom and volumes by 1% on average."}, "notes": ["A learned potential took the relaxation's first steps, and DFT finished it. No distortion of lower symmetry was looked for, except any that an order of spins or orbitals brings, so the crystal may be unstable against one.", "The hull is built from a list of measured and predicted phases of these elements, in the same method. Most of those were relaxed by a learned potential and then loosely by DFT, which in a few left the potential's cell as it was.", "The energies of the metals with a U, and of O₂, F₂ and Cl₂, each have a shift that is fitted to measured formation enthalpies.", "A label such as O1 counts that element's sites, in the structure's order.", "The formation energy is relative to Ti's fitted energy, α-rhombohedral B and O₂'s fitted energy.", "Our list of phases has no other structure of this formula, so none was compared.", "In our tests on six oxides and oxyhalides of Ti or V with one d electron, the gap in r²SCAN with a U was 0.1 to 0.7 eV too narrow in three, but about 0.8 too wide in the three whose measured gaps are only 0.1 to 0.2 eV.", "r²SCAN+U can choose the wrong magnetic order, or give one to a crystal that really has none.", "A U can give moments to a compound with one d electron that really has none, as it does the metal SrVO₃, and VO₂, whose ions really pair.", "With a U, an order of the d orbitals can distort a crystal far more than it really does."], "caution": "Some of these results are doubtful; see the notes after them.", "values": {"formation_energy_eV_per_atom": -2.961, "energy_above_hull_meV_per_atom": 0, "band_gap_eV": 1.56, "gap_is_direct": false, "least_direct_gap_eV": 1.63, "density_g_per_cm3": 3.73, "volume_Å3_per_atom": 9.49, "magnetic_order": "ferromagnetic", "kind_of_order_is_decided_in_this_method": false, "net_moment_μB_per_formula_unit": 1.0, "dimensions_of_bonding": 3, "is_polar": false, "nearest_neighbours_Å": {"B–O": 1.37, "Ti–O": 2.05}, "neighbours": {"Ti": "6 O (2 at 2.05, 2 at 2.08 and 2 at 2.10 Å) [TiO₆ octahedron, angles 86 to 94°]", "B": "3 O (1 at 1.37 and 2 at 1.38 Å)", "O1": "1 B at 1.37 Å and 2 Ti at 2.08 Å", "O2": "1 B at 1.38 Å and 2 Ti at 2.05 and 2.10 Å"}, "shortest_distances_of_other_pairs_Å": {"Ti–Ti": 3.66}, "lowest_mixture_of_other_formulas": [{"formula": "Ti2O3", "space_group": "Immm", "share_of_atoms": 0.5, "formation_energy_eV_per_atom": -3.146, "structure_is_from": "OQMD"}, {"formula": "B2O3", "space_group": "P3_121", "share_of_atoms": 0.5, "formation_energy_eV_per_atom": -2.632, "structure_is_from": "the Materials Project"}], "energy_above_that_mixture_meV_per_atom": -72}, "measured": ["Measured at an unlisted temperature, in space group R-3c: a = 4.672 Å and c = 14.949 Å (Zeitschrift für Kristallographie 210, 685, 1995; COD 8103469). The relaxed volume is 0.7% larger. The relaxed crystal is less symmetric than the measured one: its cell's shape differs by strains of up to 1.1%, and its atoms are displaced by up to 0.03 Å.", "Measured on TiBO3 (R-3c): volume 9.42 Å³/atom (diffraction)."], "structure": {"cell": {"a": 8.184, "b": 4.633, "c": 5.675, "beta": 118.16}, "sites": [["Ti", "4c", 0.25, 0.25, 0], ["B", "4e", 0, 0.2503, 0.25], ["O", "4e", 0, 0.5468, 0.25], ["O", "8f", 0.1458, 0.0997, 0.2514]], "relaxed_in": "r²SCAN+U (U = 1.4 eV on Ti)", "before_relaxation": {"source": "a measured one from the Crystallography Open Database", "space_group": "R-3c", "cell": {"a": 4.672, "c": 14.949}, "sites": [["Ti", "6b", 0, 0, 0], ["B", "6a", 0, 0, 0.25], ["O", "18e", 0.2984, 0, 0.25]]}}, "notes_on_the_results": {"notes": ["Another state ties with parallel spins, which are shown by convention.", "The crystal's relaxation began in space group R-3c with 10 atoms in the primitive cell, and didn't keep that symmetry.", "By learned potentials' estimate, a mixture with Ti₅B₁₂O₂₆ (from the Materials Project, space group I4_1/acd), which is not calculated here, lies about 15 meV per atom below the lowest calculated mixture of competing phases. Such an estimate is often off by about 15 meV per atom. The estimate rests on a structure that a learned potential relaxed, and DFT didn't.", "The magnetic order is undecided, since the lowest states are too close to rank with confidence.", "The gap depends on the order: in r²SCAN+U and on the same k-points, another state, with opposed spins and no net moment, has a gap that is 0.28 eV wider.", "Occupations of the d shells' natural orbitals, out of 1 for each spin, with U = 1.4 eV on Ti: Ti, majority 0.98, 0.23, 0.20, 0.10, 0.07 and minority 0.20, 0.19, 0.09, 0.06, 0.05.", "The electrons with a U may settle in several states, and this is the lowest that a search found in this cell. The orbitals with a U have less symmetry than the starting structure, and the atoms were free to follow.", "The band gap is indirect, from a point near k = (0.27, 0, −0.39) to Γ. Both edges of the gap belong to the majority spin. The least direct gap within one spin lies at Γ. Here k is in the reciprocal axes of the conventional cell."]}, "run_times": {"relaxation_and_ground_state": ["r²SCAN+U single point, 20 runs: from 4 s (10 atoms, 100 k-points, light settings) to 40 s (20 atoms, 50 k-points, spin-polarised, light settings) on 4 vCPUs, summing to 6.7 min.", "r²SCAN+U single point, 4 runs (spin-polarised): from 18 s (20 atoms, 64 k-points, light settings) to 36 s (40 atoms, 32 k-points, light settings) on 16 vCPUs, summing to 1.8 min.", "r²SCAN+U search for the lowest filling of the orbitals, 3 runs (10 atoms, spin-polarised, light settings): from 8 s (30 k-points) to 41 s (25 k-points) on 4 vCPUs, summing to 79 s.", "r²SCAN+U relaxation (10 atoms, 100 k-points, spin-polarised, 8 steps): 74 s on 4 vCPUs (AMD EPYC).", "r²SCAN+U relaxation, 3 runs (10 atoms, spin-polarised): from 30 s (400 k-points, 2 steps) to 61 s (100 k-points, 9 steps) on 16 vCPUs (AMD EPYC), summing to 2.0 min.", "r²SCAN+U single point with band energies, 2 runs (10 atoms, 400 k-points, spin-polarised): 8 s (bands at 38 k-points) and 12 s (bands at 195 k-points) on 16 vCPUs (AMD EPYC).", "Together these used 1.7 vCPU-hours."]}}